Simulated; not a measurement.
{"formula": "SrTe", "space_group": "P6_3/mmc", "property": "effective masses", "method": {"name": "r²SCAN+rVV10 without spin–orbit coupling or phonons, as the bare bands' conductivity masses, averaged over each edge's carriers at 300 K", "program": "The DFT code and BoltzTraP2 26.3.1", "known_error": "In our tests against HSE06 with spin–orbit coupling, r²SCAN's mean masses were 8% off for the electrons of 12 semiconductors and 13% off for the holes of nine, which were mostly too light."}, "notes": ["A carrier's mass is the harmonic mean over directions.", "The distance to the next band is the least at one k-point, among the states within 0.1 eV of the edge.", "Spin–orbit coupling on its heavy atoms can change the masses markedly.", "Spin–orbit coupling splits a degenerate valence top, and can make the holes' density-of-states mass lighter.", "The remaining notes are on the crystal's structure and ground state.", "The gap in r²SCAN+rVV10 is typically 20 to 30% too narrow, by our tests.", "With spin–orbit coupling a gap in r²SCAN+rVV10 is usually too narrow, so it needn't be nearer the real one than the gap without."], "values": {"electron_mass_mₑ": 0.41, "electron_masses_by_direction_mₑ": {"in the ab plane": 0.35, "along c": 0.63}, "electron_density_of_states_mass_mₑ": 1.1, "effective_density_of_conduction_states_at_300_K_per_cm3": 2.8e+19, "conduction_bottom_at": "M", "distance_to_the_next_conduction_band_eV": 1.23, "hole_mass_mₑ": 0.6, "hole_masses_by_direction_mₑ": {"in the ab plane": 0.55, "along c": 0.74}, "hole_density_of_states_mass_mₑ": 0.92, "effective_density_of_valence_states_at_300_K_per_cm3": 2.2e+19, "valence_top_at": "Γ", "distance_to_the_next_valence_band_eV": 0.0}, "structure": {"cell": {"a": 4.632, "c": 8.071}, "sites": [["Sr", "2a", 0, 0, 0], ["Te", "2c", "1/3", "2/3", 0.25]], "relaxed_in": "r²SCAN+rVV10", "starting_structure": "a calculated one from the Alexandria database"}, "ground_state": {"method": "r²SCAN+rVV10", "program": "dft", "energy_above_hull_meV_per_atom": 66, "magnetic_order": "none"}, "notes_on_the_results": {"notes": ["Two bands meet at the valence top, to within 5 meV.", "The remaining notes are on the crystal's structure and ground state.", "The crystal lies 66 meV per atom above another structure of this formula, one from the Materials Project in space group Fm-3m."]}, "run_times": {"this_property": ["r²SCAN+rVV10 single point with band energies, 4 runs (4 atoms, 75 k-points): from 5 s (bands at 36 k-points) to 11 s (bands at 128 k-points) on 4 vCPUs (Intel Xeon), summing to 32 s.", "r²SCAN+rVV10 single point with band energies, 2 runs (4 atoms, 75 k-points, bands at 320 k-points): 7 to 8 s each on 16 vCPUs (Intel Xeon).", "BoltzTraP2, band interpolation and Boltzmann transport (4 atoms, 4 bands, 422 irreducible k-points): 19 s on 4 vCPUs (AMD EPYC).", "Together these used 7.4 vCPU-minutes."]}}